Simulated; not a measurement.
{"formula": "Mg3TeSe2", "space_group": "Cc", "property": "point defect", "of": {"defect": "N on Se's site", "site": ["Se", "4a", 0.3947, 0.4175, 0.1332]}, "method": {"name": "r²SCAN+rVV10 supercell at one k-point, searched from several starting structures in PBEsol, corrected for its size, and set against HSE06's band edges", "program": "VASP 6.6.1, with our DFT code for the band edges and the permittivity, and pydefect 0.10.1 for the correction", "known_error": "Twenty-four acceptors' levels were 0.26 eV from measured ones on average, and mostly too deep; formation energies were 0.5 eV off for Schottky and Frenkel pairs, nearly all in halides, and a like calculation of neutral oxygen vacancies was 0.8 eV off."}, "notes": ["Charges from +3 to −1 were calculated, in a supercell of 48 atoms whose images lie 11.4 Å apart. There, at one mean-value k-point, away from Γ, VASP relaxed 16 defect structures with PBEsol, and then, with r²SCAN+rVV10, the best at each charge that the defect held. A relaxation stops, often at its first step in the second functional, once it is predicted to gain under 4 meV more in the first or 8 meV in the second, and that gain is counted. One that runs out of steps may have up to 50 meV left. The size correction (after Kumagai and Oba) uses a static permittivity of 6.9 to 7.0 by axis. Of two sites it is on the one that is lowest at a charge of −1, by 0.00 eV in PBEsol. Its other charges were started only there, and on another site its levels may differ.", "Only the nearest neighbours are listed, so longer bonds may be left out.", "The remaining notes are on the crystal's structure and ground state.", "The gap in r²SCAN+rVV10 is typically 20 to 30% too narrow, by our tests.", "With spin–orbit coupling a gap in r²SCAN+rVV10 is usually too narrow, so it needn't be nearer the real one than the gap without."], "caution": "Some of these results are doubtful; see the notes after them.", "structure": {"cell": {"a": 7.461, "b": 12.939, "c": 7.452, "beta": 109.3}, "sites": [["Mg", "4a", 0, 0.0824, 0], ["Mg", "4a", 0.0262, 0.239, 0.5018], ["Mg", "4a", 0.031, 0.4057, 0.0222], ["Te", "4a", 0.3934, 0.086, 0.1308], ["Se", "4a", 0.3928, 0.2544, 0.6339], ["Se", "4a", 0.3947, 0.4175, 0.1332]], "relaxed_in": "r²SCAN+rVV10", "starting_structure": "a calculated one from the Alexandria database"}, "values": {"stable_charges": null, "transition_levels": null, "formation_energy_with_fermi_level_at_valence_band_top_eV": null, "formation_energy_with_fermi_level_in_mid_gap_eV": null}, "ground_state": {"method": "r²SCAN+rVV10", "program": "our DFT code", "energy_above_hull_meV_per_atom": 27, "magnetic_order": "none"}, "notes_on_the_results": {"notes": ["The band edges are HSE06's, by our DFT code, 3.2 eV apart. Aligned by the mean electrostatic potential, HSE06's valence-band top lies 0.30 eV below r²SCAN+rVV10's, and its conduction-band bottom 0.01 eV above r²SCAN+rVV10's, whose gap is 2.93 eV with the supercell's settings. These values leave out spin–orbit coupling, which narrows the ground state's gap by 0.13 eV. Unless it is said below, a deep level stays put while those edges move, so its depth changes by that edge's shift.", "The defect's levels aren't settled, since at a charge of +3 the whole cell rearranged. Started from the same rearrangement, the perfect supercell gains nothing that matters in PBEsol, so the rearrangement is the defect's own, and reaches too far for this cell.", "The study goes on without counting those runs of the defect, so none of the numbers below is settled. That leaves no calculated state at a charge of +3, though one there may be stable. It may lie far lower, so any formation energy below may be far too high, and any charge beyond those that were calculated is a guess. As the Fermi level rises through the gap, the defect's charge goes from 0 to −1. (0/−1) lies 0.84 eV above the valence-band top and 2.41 eV below the conduction-band bottom: its hole traps itself on a pair of Te that were 4.21 Å apart. That comes from the closed shell's own orbital, counted from the band edge, which avoids the self-interaction that spreads such a carrier. This level moves with that edge, so HSE06's shift is no part of its depth.", "At a charge of −1, it has 4 Mg at 2.03 Å, where Se had 4 Mg at 2.58 Å. At a charge of 0 the defect has the trapped hole. It is shared by two Te, which close from 4.21 to 3.78 Å and hold 39% and 36% of its orbital.", "Formation energy, not settled: 1.28 eV with the Fermi level in mid-gap (2.06 eV at the valence-band top and −0.34 eV at the conduction-band bottom), under the conditions of growth that favour the defect most, with chemical potentials, counted from the elements at 0 K, of −1.03 eV for N and −2.03 eV for Se, in equilibrium with N₂ gas at 1000 K and 1 bar, solid MgSe from the Materials Project and solid Mg₃N₂ from the Materials Project. Where the energy is below zero, the defect would form until it had moved the Fermi level. These energies put the crystal 27 meV per atom above its competing phases of other formulas, which is within the functional's error, so it is taken as level with them, which narrows the chemical potentials' range or fixes them.", "At a charge of 0 the defect can capture an electron from the conduction-band bottom, which frees 2.41 eV. Its luminescence isn't settled, since its levels aren't, so these numbers are only for information. The atoms then move, by 4.6 amu^½ Å in mass-weighted distance, and give 0.56 eV to phonons, so the emission peaks at 1.85 eV. Of that relaxation, 0.13 eV is the correction for the cell's size, mostly for the ions' polarisation beyond it. The motion and its forces are only those within the cell. By the forces that set off that motion, the phonons' mean energy is 25 meV, and so the Huang–Rhys factor is 22. That makes the band 0.28 eV wide at half its height in the cold, and 0.42 eV at 300 K. The two states' parabolas cross 1.5 eV up, which is the classical barrier to capture without light. Any error in HSE06's gap passes into these energies.", "At a charge of +3 at least one starting structure didn't settle, or rearranged the whole cell, and is left out.", "These further numbers aren't settled. A state at a charge of +3 isn't counted, since the whole cell rearranged. If it is counted, then by r²SCAN+rVV10's own states, at +3, +2, +1 and −1, without the trapped one, (+3/−1) lies 0.20 eV above the valence-band top."]}, "run_times": {"this_property": ["Our DFT code, r²SCAN single point, 2 runs (12 atoms): 14 s (3×3×3 k-mesh) and 37 s (5×5×5 k-mesh) on 4 vCPUs (AMD EPYC).", "Our DFT code, r²SCAN single point with band energies (12 atoms, 3×3×3 k-mesh, bands at 77 k-points): 17 s on 16 vCPUs (AMD EPYC).", "Our DFT code, r²SCAN single point with band energies, 2 runs (12 atoms): 19 s (3×3×3 k-mesh, bands at 10 k-points) and 27 s (4×4×4 k-mesh, bands at 4 k-points) on 4 vCPUs (AMD EPYC).", "Our DFT code, HSE06 single point with band energies (12 atoms, 3×3×3 k-mesh, bands at 2 k-points): 2.1 min on 16 vCPUs (AMD EPYC).", "Our DFT code, r²SCAN DFPT Γ-point phonons, permittivity and Born charges with their ground state (12 atoms, 3×3×3 k-mesh, further k-points of its own for the field's response): 74 s on 16 vCPUs (AMD EPYC).", "pydefect, finite-size charge corrections, 26 runs: 2 to 3 s each on 4 vCPUs (AMD EPYC), summing to 67 s.", "Its runs, timed or not, include those on the perfect crystal, and any on an element, but not those behind its hull of competing phases."]}}